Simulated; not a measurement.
{"material": "amorphous Sb₅₃As₁₀Te₃₀S₇", "family": "selector and phase-change alloys", "design": {"base": "Sb", "second": "As", "second_percent": 10, "third": "Te", "third_percent": 30, "fourth": "S", "fourth_percent": 7}, "nominal_atomic_percent": {"As": 10.0, "S": 7.0, "Sb": 53.0, "Te": 30.0}, "method": "One cell of this glass, which learned potentials quenched from the melt and DFT then relaxed. One cell's values scatter about the glass's. The melts were cooled under a load, which was chosen to bring six trial glasses near their measured densities. So fast a quench leaves more disorder than a real glass has, and the composition may really crystallise or unmix. VASP then calculated the cells in r²SCAN+rVV10 at one k-point, without spin. A cell counts as relaxed if no force is over 0.15 eV/Å. A learned potential proposes how the ions follow a strain or a field, and directions in which it slides are pinned. That can leave one cell's modulus a fifth too high. The moduli are Voigt's averages, an upper bound. Neighbours are counted within 0.4 Å of the sum of their covalent radii but not across four-membered rings, and their means are over the atoms. The mean bond length averages each kind of bond's median. The formation energy is from the elements' crystals and molecules, whose runs had their own cutoff and k-meshes, with no correction. The electrons' responses are plain r²SCAN's. The spectrum is of independent electrons on a finer mesh, with the empty bands raised by HSE06's shift. Tauc's line is fitted where α is 100,000 to 400,000 per cm. The index is at 1550 nm, from that spectrum alone. The index leaves out the defects' absorption, below the Tauc gap or under 0.25 eV in r²SCAN. A nearly gapless cell's index can be a fifth from the others'.", "check_against_measurements": {"summary": "Against measurements on chalcogenide films and glasses, this method's mean error, and its root-mean-square error in a change, were: density 3% low and 4% (32 cases, and 1 with no value); Young's modulus 14% low and 20% (32 cases); index 7% high and 11% (18 cases); dielectric constant κ 4% high and 24% (8 cases, and 2 with no value); Tauc gap 22% low and 29% (27 cases). Over amorphous materials of all sorts, they were 1% high and 2% for 50 bond lengths, and 1% high and 13% for 53 coordination numbers. Between like materials the Tauc gap did no better than predicting no change. There were too few cases to judge dielectric constant κ. No formation energy or thermal conductivity was compared.", "properties": {"density": {"bar": "met", "least_change_taken_as_resolved": "10%"}, "Young's modulus": {"bar": "missed, with an error in a change of 20%, against a bar of 13% and 44% for predicting no change", "least_change_taken_as_resolved": "22%"}, "refractive index": {"bar": "missed, with an error in a change of 11%, against a bar of 3.5% and 22% for predicting no change", "least_change_taken_as_resolved": "13%"}, "mean bond length": {"bar": "missed, with an error in a change of 2.7% among films, against a bar of 2% and 22% for predicting no change", "least_change_taken_as_resolved": "4%"}, "mean coordination number": {"bar": "missed, with an error in a change of 13% (15% among films), against a bar of 10% and 69% for predicting no change", "least_change_taken_as_resolved": "17%"}}, "failed": {"Tauc gap, between like materials": "an error in a change of 29%, against a bar of 9% and 24% for predicting no change"}}, "atoms_in_the_cell": {"As": 10, "S": 7, "Sb": 54, "Te": 31}, "density_g_per_cm3": 5.728, "youngs_modulus_gpa": 22.874, "mean_coordination": 2.784, "mean_bond_length_angstrom": 2.819, "formation_energy_ev_per_atom": 0.046, "refractive_index": 5.38, "tauc_gap_ev": 0.519, "bulk_modulus_gpa": 17.528, "shear_modulus_gpa": 8.918, "hse06_gap_between_levels_at_gamma_ev": 0.704, "failures": ["It gave no response to a field. The electrons didn't reach self-consistency."], "structure_from_the_learned_potential": {"cubic_cell_side_angstrom": 14.686, "positions_angstrom": {"As": [[7.36, 3.557, 2.041], [4.871, 7.508, 4.482], [14.333, 9.165, 1.56], [12.808, 8.665, 3.418], [7.504, 1.683, 3.674], [13.878, 7.717, 14.275], [1.657, 7.215, 9.775], [0.823, 8.909, 12.799], [3.397, 6.172, 11.145], [11.56, 2.482, 12.102]], "S": [[7.575, 10.555, 7.684], [2.242, 3.751, 1.522], [3.036, 11.686, 12.515], [14.499, 14.036, 11.368], [10.303, 9.631, 5.607], [2.892, 0.354, 13.809], [1.335, 0.975, 8.323]], "Sb": [[2.358, 11.994, 6.109], [4.728, 3.291, 4.676], [9.937, 0.421, 3.223], [7.199, 7.926, 1.529], [13.258, 10.319, 6.988], [11.142, 7.355, 1.794], [13.024, 7.803, 8.584], [6.834, 14.211, 5.913], [3.769, 1.772, 2.371], [7.169, 2.754, 8.291], [13.994, 14.263, 7.424], [6.271, 9.709, 3.846], [12.481, 14.349, 9.938], [0.871, 13.882, 0.024], [9.733, 3.64, 0.693], [4.367, 13.046, 14.067], [2.029, 0.236, 10.65], [2.117, 0.193, 5.919], [0.67, 11.661, 8.401], [6.993, 12.214, 10.219], [2.312, 5.291, 13.511], [6.922, 8.486, 10.254], [1.439, 14.008, 2.902], [5.8, 2.212, 0.358], [0.591, 3.026, 3.138], [5.027, 6.075, 2.142], [13.948, 1.611, 0.238], [8.524, 9.104, 12.585], [2.881, 9.732, 9.814], [6.739, 5.645, 10.675], [8.291, 8.256, 5.776], [9.562, 11.888, 6.681], [1.305, 7.317, 2.531], [1.301, 2.887, 11.559], [13.288, 0.163, 2.72], [1.682, 10.86, 14.446], [9.533, 0.766, 0.258], [11.979, 2.532, 9.368], [2.686, 6.505, 7.363], [8.194, 12.735, 14.201], [4.638, 8.574, 11.955], [2.725, 9.166, 4.245], [9.174, 4.285, 9.915], [11.922, 0.158, 13.508], [5.609, 11.558, 6.476], [11.813, 8.982, 13.025], [9.553, 6.004, 7.439], [10.424, 0.881, 6.176], [14.459, 3.925, 9.328], [11.282, 11.042, 3.183], [10.948, 6.382, 11.715], [4.727, 1.27, 6.767], [3.337, 3.802, 9.712], [13.836, 6.131, 11.049]], "Te": [[13.525, 5.206, 2.779], [9.906, 9.758, 0.963], [12.207, 6.015, 6.544], [11.235, 3.496, 3.12], [12.93, 2.138, 6.231], [3.215, 7.71, 0.411], [8.43, 6.448, 13.865], [6.318, 10.2, 14.012], [12.178, 12.936, 5.407], [5.92, 14.296, 2.825], [6.42, 14.147, 12.38], [9.773, 12.042, 12.021], [13.746, 10.055, 11.155], [5.345, 2.259, 10.78], [0.49, 11.52, 3.959], [8.296, 14.226, 8.681], [10.285, 8.208, 9.391], [8.699, 12.514, 3.26], [12.601, 12.565, 1.11], [8.933, 2.421, 12.142], [4.154, 10.896, 2.347], [4.437, 8.719, 7.683], [8.899, 6.528, 3.48], [12.594, 4.47, 13.497], [2.019, 3.832, 5.473], [8.882, 3.385, 5.878], [11.356, 11.444, 8.888], [5.098, 4.7, 13.829], [0.562, 7.727, 6.026], [6.056, 5.361, 7.906], [4.391, 12.669, 8.964]]}}, "structure_relaxed_by_dft": {"cubic_cell_side_angstrom": 14.94, "positions_angstrom": {"As": [[7.482, 3.815, 2.243], [5.109, 7.623, 4.395], [14.671, 9.088, 1.682], [12.953, 8.865, 3.445], [7.627, 2.138, 4.065], [14.192, 7.641, 14.615], [1.86, 7.304, 9.947], [1.073, 8.654, 13.213], [3.263, 6.085, 11.551], [11.823, 2.678, 12.17]], "S": [[7.771, 10.693, 7.669], [2.648, 4.034, 2.308], [2.962, 11.876, 12.882], [14.262, 14.537, 11.294], [10.399, 9.975, 5.582], [2.935, 0.334, 14.378], [1.401, 1.085, 8.478]], "Sb": [[2.4, 11.918, 6.195], [4.792, 3.11, 5.065], [9.886, 0.62, 3.32], [7.451, 8.205, 1.536], [13.485, 10.936, 6.99], [11.353, 7.589, 1.832], [13.232, 8.041, 8.338], [7.003, 14.533, 6.386], [3.934, 1.467, 2.767], [7.28, 2.881, 8.525], [14.59, 14.638, 7.351], [6.461, 9.927, 3.676], [12.635, 0.041, 9.503], [0.755, 14.14, 14.837], [10.003, 3.98, 0.878], [4.32, 13.214, 14.429], [1.648, 0.357, 10.802], [2.848, 14.693, 5.485], [0.667, 12.154, 8.479], [7.42, 12.544, 10.702], [2.07, 4.524, 14.897], [6.956, 8.575, 10.223], [1.049, 14.168, 2.818], [6.059, 2.043, 0.827], [0.647, 2.981, 3.366], [5.334, 6.154, 2.162], [14.23, 1.66, 0.377], [8.736, 9.342, 12.367], [3.062, 9.929, 10.03], [6.988, 5.767, 10.888], [8.222, 8.808, 5.729], [9.845, 12.159, 6.76], [1.331, 7.245, 2.804], [1.298, 3.083, 11.658], [13.201, 0.071, 2.588], [1.428, 10.904, 14.675], [9.736, 1.201, 0.154], [12.412, 2.927, 9.049], [2.642, 6.602, 7.424], [8.349, 12.841, 14.524], [4.721, 8.438, 11.988], [2.977, 9.288, 4.002], [9.38, 4.431, 9.946], [12.159, 0.458, 13.682], [5.773, 11.925, 6.831], [12.28, 9.088, 13.331], [9.524, 6.382, 7.777], [10.586, 0.948, 6.195], [0.104, 4.011, 9.186], [11.389, 11.284, 3.071], [11.442, 6.516, 12.047], [4.741, 1.155, 7.215], [3.549, 3.91, 9.909], [14.35, 6.442, 10.528]], "Te": [[13.889, 5.159, 2.716], [9.978, 10.002, 0.896], [12.078, 6.209, 6.554], [11.523, 3.646, 3.261], [12.981, 2.368, 6.197], [3.027, 7.195, 0.449], [8.896, 6.712, 13.472], [6.664, 10.459, 14.015], [12.38, 13.201, 5.443], [4.948, 13.867, 3.696], [6.446, 14.343, 12.779], [10.027, 12.781, 12.304], [14.342, 10.18, 11.699], [5.663, 2.401, 10.965], [0.572, 11.602, 3.949], [8.446, 14.525, 8.956], [10.479, 8.465, 9.498], [8.789, 12.956, 3.422], [12.518, 12.822, 0.893], [9.217, 2.479, 12.46], [3.743, 10.378, 1.425], [4.404, 8.851, 7.783], [9.161, 6.816, 3.508], [12.649, 4.535, 13.848], [2.013, 3.651, 5.783], [9.022, 3.435, 5.864], [11.653, 11.676, 9.047], [4.704, 3.794, 14.005], [0.573, 8.039, 6.187], [5.99, 5.387, 8.103], [4.631, 12.574, 9.355]]}}, "run_times": ["melt and quench on a learned NEP in LAMMPS, and an anneal on PET-MAD-S 1.6, 6 runs (98 to 102 atoms): 1,077 to 1,927 s each on 4 vCPUs (AMD EPYC).", "r²SCAN+rVV10 relaxation in VASP, 6 runs (98 to 102 atoms): 1,052 to 2,311 s each on 16 vCPUs (AMD EPYC).", "a step, with no result, 4 runs: 101 to 16,257 s each on 16 vCPUs (AMD EPYC).", "r²SCAN+rVV10 elastic constants in VASP, 5 runs (98 to 102 atoms): 790 to 1,783 s each on 16 vCPUs (AMD EPYC, Intel Xeon).", "HSE06 levels in VASP, 4 runs (98 to 102 atoms): 158 to 556 s each on 16 vCPUs (AMD EPYC, Intel Xeon).", "r²SCAN optical spectrum in VASP, 4 runs (98 to 102 atoms): 786 to 1,518 s each on 16 vCPUs (AMD EPYC).", "r²SCAN+rVV10 elastic constants in VASP, with no result: 393 s on 16 vCPUs (AMD EPYC)."]}